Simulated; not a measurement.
{"formula": "K2AsP2", "space_group": "Fmmm", "property": "relaxed structure and formation energy", "method": {"name": "r²SCAN+rVV10", "program": "dft"}, "notes": ["A learned potential took the relaxation's first steps, and DFT finished it. No distortion of lower symmetry was looked for, except any that an order of spins or orbitals brings, so the crystal may be unstable against one.", "The hull is built from a list of measured and predicted phases of these elements, in the same method. Most of those were relaxed by a learned potential and then loosely by DFT, which in a few left the potential's cell as it was.", "A label such as K1 counts that element's sites, in the structure's order.", "The formation energy is relative to bcc K, grey As and black P (measured enthalpies usually start from red P or else from white P, which lies higher).", "Our list of phases has no other structure of this formula, so none was compared."], "caution": "Some of these results are doubtful; see the notes after them.", "structure": {"cell": {"a": 8.694, "b": 9.416, "c": 14.147}, "sites": [["K", "8f", 0.25, 0.25, 0.25], ["K", "8h", 0, 0.2299, 0], ["As", "8i", 0, 0, 0.3406], ["P", "16n", 0.2247, 0, 0.4241]], "relaxed_in": "r²SCAN+rVV10", "before_relaxation": {"source": "a calculated one from the Open Quantum Materials Database", "space_group": "Fmmm", "cell": {"a": 8.854, "b": 9.558, "c": 14.339}, "sites": [["K", "8f", 0.25, 0.25, 0.25], ["K", "8h", 0, 0.2306, 0], ["As", "8i", 0, 0, 0.3412], ["P", "16n", 0.2233, 0, 0.4246]]}}, "values": {"formation_energy_eV_per_atom": -0.535, "energy_above_hull_meV_per_atom": 15, "cohesive_energy_eV_per_atom": 2.94, "band_gap_eV": 0.78, "gap_is_direct": true, "least_direct_gap_eV": 0.78, "density_g_per_cm3": 2.47, "volume_Å3_per_atom": 28.95, "magnetic_order": "none", "dimensions_of_bonding": 3, "is_polar": false, "nearest_neighbours_Å": {"P–P": 2.15, "As–P": 2.28, "K–P": 3.38}, "neighbours": {"K1": "4 P at 3.41 Å and 4 As at 3.45 Å", "K2": "8 P (4 at 3.38 and 4 at 3.40 Å) and 2 As at 3.40 Å", "As": "2 P at 2.28 Å (118° apart) and 6 K (2 at 3.40 and 4 at 3.45 Å)", "P": "1 P at 2.15 Å, 1 As at 2.28 Å (P–P–As 121°) and 6 K (2 at 3.38, 2 at 3.40 and 2 at 3.41 Å)"}, "lowest_mixture_of_other_formulas": [{"formula": "K2P3", "space_group": "Fddd", "share_of_atoms": 0.667, "formation_energy_eV_per_atom": -0.56, "structure_is_from": "the Materials Project"}, {"formula": "K2As3", "space_group": "Fmmm", "share_of_atoms": 0.333, "formation_energy_eV_per_atom": -0.531, "structure_is_by_analogy": true}], "energy_above_that_mixture_meV_per_atom": 15}, "notes_on_the_results": {"notes": ["The relaxed crystal is itself among the listed phases, one from OQMD.", "No moments survive from a start with parallel spins.", "The band gap is direct, at the zone-boundary point k = (0, 1, 0). Here k is in the reciprocal axes of the conventional cell.", "At its size, the gap in r²SCAN+rVV10 is typically 20 to 40% too narrow, by our tests, and can be under half the real one."], "on_the_method": {"known_error": "On compounds with a large volume per atom in our tests, it missed measured formation enthalpies by 0.06 eV per atom and volumes by 1.7% on average. Its competing phases and elements may have used any of our builds. Put on one zero, their energies agreed within 0.13 meV per atom in nine of ten, but about one magnetic run in fifty ended in another state."}}, "run_times": {"relaxation_and_ground_state": ["The learned potential PET-MAD, first guess at the structure, which DFT may not use (10 atoms): 11 s on 4 vCPUs (AMD EPYC).", "r²SCAN+rVV10 single point, 2 runs (10 atoms): 13 s (32 k-points, spin-polarised) and 17 s (147 k-points) on 4 vCPUs (Intel Xeon).", "r²SCAN+rVV10 relaxation (10 atoms, 75 k-points, 5 steps): 6 s on 16 vCPUs (Intel Xeon).", "r²SCAN+rVV10 single point with band energies (10 atoms, 75 k-points, bands at 89 k-points): 19 s on 16 vCPUs (Intel Xeon).", "r²SCAN+rVV10 single point with band energies (10 atoms, 75 k-points, bands at 11 k-points): 11 s on 4 vCPUs (Intel Xeon).", "Together these used 10 vCPU-minutes."]}}